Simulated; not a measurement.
{"formula": "Cu2NiF6", "space_group": "C2/m", "property": "magnetic ground state among collinear orders", "method": {"name": "r²SCAN+U (U = 3 eV on Cu and 2.4 eV on Ni)", "program": "dft", "known_error": "On oxides and halides with a U in our tests, it told rightly whether a magnet has a net moment or is an antiferromagnet in 158 of 184, missed measured ordered moments by 0.3 μB on average, and gave an order to 10 of 11 that really have none. Its competing phases and elements may have used one too. Put on one zero, their energies agreed within 0.13 meV per atom in nine of ten, but about one magnetic run in fifty ended in another state."}, "notes": ["The moments are spins alone, and a site's is that within a sphere whose radius is about 0.4 of its atom's shortest bond.", "A label such as F1 counts that element's sites, in the structure's order.", "In our tests on five chlorides and bromides, the gap in r²SCAN with a U was up to 1.5 eV too narrow. We have tested no fluoride, whose gap may be several eV too narrow.", "Where Cu is beyond divalent, the gap and the moments can be false: r²SCAN with a U gave both to LaCuO₃, whose films are paramagnetic metals (Wang et al., arXiv:2504.07369, 2025).", "With a U, an order of the d orbitals can distort a crystal far more than it really does."], "caution": "Some of these results are doubtful; see the notes after them.", "values": {"magnetic_order": "ferrimagnetic", "kind_of_order_is_decided_in_this_method": true, "net_moment_μB_per_formula_unit": 0.0, "site_moments_μB": {"Cu": 0.8, "Ni": -1.74, "F1": 0.05}, "list_of_orders": [{"order": "the ground state's order (spins opposed in none of the Cu–Cu pairs at 2.91 Å, none at 2.99 Å, all of the Cu–Ni pairs at 3.54 Å and all at 3.89 Å)", "energy_meV_per_magnetic_atom": -17.6}, {"order": "spins opposed in all of the Cu–Cu pairs at 2.91 Å, half at 2.99 Å, all of the Cu–Ni pairs at 3.54 Å and half at 3.89 Å", "energy_meV_per_magnetic_atom": -15.0}, {"order": "spins opposed in none of the Cu–Cu pairs at 2.91 Å, half at 2.99 Å, half of the Cu–Ni pairs at 3.54 Å and none at 3.89 Å", "energy_meV_per_magnetic_atom": -13.6}, {"order": "parallel spins", "energy_meV_per_magnetic_atom": 0}]}, "structure": {"cell": {"a": 5.362, "b": 8.436, "c": 4.45, "beta": 94.1}, "sites": [["Cu", "4g", 0, 0.3279, 0], ["Ni", "2c", 0, 0, 0.5], ["F", "4i", 0.3387, 0, 0.7632], ["F", "8j", 0.1495, 0.1664, 0.2504]], "relaxed_in": "r²SCAN+U (U = 3 eV on Cu and 2.4 eV on Ni)", "starting_structure": "a calculated one from the Alexandria database"}, "ground_state": {"method": "r²SCAN+U", "program": "dft", "energy_above_hull_meV_per_atom": 39}, "notes_on_the_results": {"notes": ["By their coarse meshes of k-points, the list's energies can be several meV off.", "The crystal's relaxation began in space group P-31m with 9 atoms in the primitive cell, and didn't keep that symmetry.", "Spins are parallel out to 2.99 Å, and opposed in all of the Cu–Ni pairs at 3.55 Å and in all at 3.66 Å.", "This is the lowest state found from 14 collinear starts. The list's distances and energies, per Cu or Ni atom, are from rougher runs with fewer k-points, on the structure relaxed from parallel spins. With the two compared states relaxed and with the full k-points, this state lies 18.6 meV per Cu or Ni atom below parallel spins. In rougher runs, whose k-points may differ, another magnetic order has nearly the lowest one's energy, and a gap in r²SCAN+U that is about 0.3 eV wider. The list leaves out further states, from −12.1 up.", "The electrons with a U may settle in several states, and this is the lowest that a search found in this cell. The orbitals with a U have less symmetry than the starting structure, and the atoms were free to follow. A run that starts from free atoms' orbitals, with high parallel spins, ends instead in a metal. That lies 117 meV per atom above the lowest state that a search of the orbitals finds, with both on a starting guess that a learned potential had relaxed and DFT hadn't."]}}